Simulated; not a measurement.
{"material": "amorphous Al₃₆Mg₂₉Hf₂₅Ti₁₀ oxide", "family": "amorphous high-κ oxides", "design": {"base": "Al", "second": "Mg", "second_percent": 29, "third": "Ti", "third_percent": 10, "fourth": "Hf", "fourth_percent": 25, "nitrogen": 0}, "nominal_atomic_percent": {"Al": 14.23, "Hf": 9.88, "Mg": 11.46, "O": 60.47, "Ti": 3.95}, "method": "One cell of this glass, which learned potentials quenched from the melt and DFT then relaxed. One cell's values scatter about the glass's. Springs kept the hot anions from pairing. So fast a quench leaves more disorder than a real glass has, and the composition may really crystallise or unmix. VASP then calculated the cells in r²SCAN+rVV10 at one k-point, without spin. A cell counts as relaxed if no force is over 0.15 eV/Å. A learned potential proposes how the ions follow a strain or a field, and directions in which it slides are pinned. That can leave one cell's modulus a fifth too high. The moduli are Voigt's averages, an upper bound. Neighbours are counted within 1.32 times the cation's usual distance to its three nearest anions, and their means are over the cations. The mean bond length averages each kind of bond's median. The formation energy is from the elements' crystals and molecules, whose runs had their own cutoff and k-meshes, with no correction. The electrons' responses are plain r²SCAN's. The spectrum is of independent electrons on a finer mesh, with the empty bands raised by HSE06's shift. Tauc's line is fitted where α is 30,000 to 200,000 per cm, and no gap is given where it ends well below the cells' lowest transitions. The index is at 633 nm, from ε∞ in a finite field, with that spectrum's dispersion.", "check_against_measurements": {"summary": "Against measurements on dense films and bulk glasses of oxides and oxynitrides, this method's mean error, and its root-mean-square error in a change, were: density 1% low and 5% (45 cases); Young's modulus 18% low and 21% (29 cases); index 1% high and 3% (34 cases); dielectric constant κ 3% low and 37% (76 cases); Tauc gap 13% low and 23% (31 cases, and 1 with no value). Over amorphous materials of all sorts, they were 1% high and 2% for 50 bond lengths, and 1% high and 13% for 53 coordination numbers. No formation energy or thermal conductivity was compared.", "properties": {"density": {"bar": "met", "least_change_taken_as_resolved": "12%"}, "Young's modulus": {"bar": "missed, with an error in a change of 21% (23% among films), against a bar of 11% and 64% for predicting no change", "least_change_taken_as_resolved": "26%"}, "refractive index": {"bar": "missed, with an error in a change of 4.1% among films, against a bar of 3.5% and 19% for predicting no change", "least_change_taken_as_resolved": "7%"}, "dielectric constant κ": {"bar": "missed, with an error in a change of 37% (45% among films), against a bar of 15% and 90% for predicting no change", "least_change_taken_as_resolved": "57%"}, "Tauc gap": {"bar": "missed, with an error in a change of 23%, against a bar of 9% and 39% for predicting no change", "least_change_taken_as_resolved": "26%"}, "mean bond length": {"bar": "missed, with an error in a change of 2.7% among films, against a bar of 2% and 22% for predicting no change", "least_change_taken_as_resolved": "4%"}, "mean coordination number": {"bar": "missed, with an error in a change of 13% (15% among films), against a bar of 10% and 69% for predicting no change", "least_change_taken_as_resolved": "17%"}}}, "atoms_in_the_cell": {"Al": 14, "Hf": 10, "Mg": 12, "O": 61, "Ti": 4}, "density_g_per_cm3": 5.324, "youngs_modulus_gpa": 132.324, "mean_coordination": 5.375, "mean_bond_length_angstrom": 1.991, "formation_energy_ev_per_atom": -3.313, "bulk_modulus_gpa": 113.28, "shear_modulus_gpa": 50.687, "failures": [], "structure_from_the_learned_potential": {"cubic_cell_side_angstrom": 10.435, "positions_angstrom": {"Al": [[8.793, 6.232, 6.366], [2.511, 8.334, 5.697], [3.727, 6.149, 3.506], [10.003, 1.577, 8.441], [1.358, 3.029, 6.221], [6.563, 5.102, 4.96], [4.821, 7.374, 8.037], [9.996, 9.16, 6.959], [5.113, 0.701, 2.057], [7.162, 2.331, 2.784], [6.723, 7.572, 3.887], [4.491, 3.269, 4.043], [8.483, 0.957, 5.549], [3.114, 0.622, 7.221]], "Hf": [[7.513, 9.238, 1.503], [1.52, 6.991, 1.042], [2.436, 0.732, 4.388], [10.252, 9.5, 3.435], [6.5, 5.308, 9.278], [0.039, 9.754, 10.412], [3.265, 4.368, 1.014], [9.247, 3.791, 0.588], [9.472, 6.663, 9.323], [4.468, 3.627, 7.461]], "Mg": [[8.178, 3.434, 7.529], [6.421, 4.974, 1.886], [1.714, 6.064, 6.651], [8.941, 6.746, 2.049], [1.212, 2.971, 2.899], [2.996, 8.997, 2.499], [7.458, 8.889, 8.463], [5.069, 7.319, 0.701], [6.84, 1.939, 9.972], [0.703, 6.101, 3.955], [2.608, 1.615, 10.258], [2.328, 8.487, 8.594]], "O": [[9.531, 9.912, 5.379], [1.761, 1.283, 6.32], [4.329, 4.555, 2.823], [3.746, 0.186, 3.003], [0.57, 5.74, 8.315], [8.292, 8.581, 3.25], [6.804, 7.141, 2.035], [4.078, 8.182, 9.547], [9.741, 3.159, 2.344], [5.164, 5.246, 0.397], [5.43, 2.075, 3.2], [0.718, 3.665, 10.344], [0.278, 7.632, 2.67], [10.23, 5.969, 0.671], [5.342, 9.295, 1.166], [6.306, 3.364, 8.522], [0.767, 1.025, 9.761], [4.428, 1.709, 7.039], [2.586, 2.62, 1.517], [0.406, 3.598, 4.839], [6.9, 0.462, 6.058], [1.265, 8.872, 6.9], [8.154, 4.428, 5.79], [0.611, 2.988, 7.859], [5.785, 8.638, 7.182], [10.429, 6.4, 5.749], [6.933, 0.678, 1.915], [8.931, 7.812, 7.502], [5.807, 9.045, 4.225], [2.557, 6.689, 4.756], [9.308, 5.453, 3.416], [3.232, 7.433, 7.148], [6.385, 7.312, 9.269], [5.383, 6.346, 4.164], [7.086, 4.136, 3.502], [6.538, 10.405, 9.391], [8.771, 2.496, 9.455], [8.638, 8.407, 10.393], [0.707, 7.958, 9.622], [9.572, 10.171, 8.392], [2.859, 2.716, 4.381], [3.529, 7.216, 2.052], [3.283, 3.388, 9.314], [3.582, 9.895, 5.886], [2.45, 5.743, 10.179], [7.463, 6.716, 5.279], [4.589, 1.155, 0.373], [1.887, 5.27, 2.386], [9.443, 10.176, 1.648], [5.233, 3.975, 5.52], [3.155, 0.004, 8.837], [7.235, 3.127, 1.134], [5.07, 5.61, 7.831], [8.309, 1.94, 4.112], [1.803, 9.141, 4.201], [9.091, 1.854, 6.881], [2.527, 4.256, 6.877], [8.304, 5.425, 8.079], [0.776, 0.927, 3.414], [1.687, 9.178, 1.083], [8.012, 5.447, 0.241]], "Ti": [[4.844, 9.995, 9.859], [9.108, 3.857, 4.153], [5.57, 9.8, 5.808], [1.544, 4.279, 8.922]]}}, "structure_relaxed_by_dft": {"cubic_cell_side_angstrom": 10.415, "positions_angstrom": {"Al": [[8.778, 6.218, 6.355], [2.5, 8.314, 5.685], [3.726, 6.141, 3.503], [9.993, 1.58, 8.419], [1.361, 3.022, 6.201], [6.551, 5.102, 4.952], [4.811, 7.352, 8.026], [9.972, 9.146, 6.942], [5.097, 0.715, 2.058], [7.152, 2.332, 2.775], [6.718, 7.575, 3.887], [4.465, 3.263, 4.044], [8.472, 0.96, 5.534], [3.095, 0.609, 7.204]], "Hf": [[7.483, 9.219, 1.485], [1.523, 6.979, 1.037], [2.415, 0.72, 4.388], [10.224, 9.485, 3.413], [6.491, 5.284, 9.266], [0.038, 9.74, 10.389], [3.257, 4.356, 1.015], [9.25, 3.796, 0.592], [9.459, 6.65, 9.301], [4.464, 3.608, 7.445]], "Mg": [[8.162, 3.423, 7.516], [6.418, 4.975, 1.885], [1.711, 6.044, 6.626], [8.918, 6.738, 2.015], [1.214, 2.958, 2.897], [3.017, 8.991, 2.477], [7.437, 8.861, 8.447], [5.059, 7.29, 0.698], [6.84, 1.936, 9.955], [0.693, 6.09, 3.93], [2.605, 1.611, 10.245], [2.32, 8.458, 8.572]], "O": [[9.505, 9.891, 5.363], [1.737, 1.273, 6.317], [4.307, 4.548, 2.829], [3.749, 0.195, 3.018], [0.58, 5.729, 8.295], [8.27, 8.57, 3.24], [6.779, 7.141, 2.023], [4.06, 8.157, 9.537], [9.727, 3.147, 2.344], [5.151, 5.223, 0.407], [5.421, 2.089, 3.194], [0.739, 3.65, 10.331], [0.264, 7.616, 2.642], [10.217, 5.936, 0.658], [5.31, 9.271, 1.172], [6.294, 3.344, 8.505], [0.775, 1.022, 9.73], [4.415, 1.689, 6.994], [2.597, 2.601, 1.526], [0.405, 3.606, 4.83], [6.898, 0.467, 6.068], [1.259, 8.854, 6.89], [8.141, 4.426, 5.782], [0.613, 2.992, 7.843], [5.757, 8.65, 7.197], [10.409, 6.387, 5.729], [6.911, 0.678, 1.919], [8.914, 7.794, 7.487], [5.794, 9.038, 4.239], [2.55, 6.677, 4.742], [9.284, 5.447, 3.383], [3.228, 7.407, 7.132], [6.364, 7.289, 9.262], [5.38, 6.344, 4.146], [7.082, 4.133, 3.495], [6.55, 10.367, 9.422], [8.765, 2.503, 9.432], [8.628, 8.375, 10.368], [0.711, 7.94, 9.612], [9.549, 10.154, 8.375], [2.837, 2.709, 4.393], [3.516, 7.193, 2.044], [3.293, 3.372, 9.299], [3.558, 9.863, 5.871], [2.46, 5.739, 10.156], [7.449, 6.716, 5.279], [4.578, 1.143, 0.368], [1.87, 5.257, 2.375], [9.403, 10.162, 1.63], [5.224, 3.97, 5.509], [3.153, 10.411, 8.821], [7.228, 3.128, 1.131], [5.065, 5.59, 7.815], [8.294, 1.94, 4.101], [1.785, 9.114, 4.183], [9.088, 1.856, 6.859], [2.536, 4.241, 6.858], [8.286, 5.414, 8.065], [0.757, 0.929, 3.402], [1.685, 9.181, 1.089], [7.989, 5.444, 0.256]], "Ti": [[4.833, 9.961, 9.84], [9.091, 3.857, 4.138], [5.551, 9.808, 5.812], [1.556, 4.274, 8.902]]}}, "run_times": ["melt and quench on the learned potential PET-MAD-S 1.6 (with VASP's single points, to correct its pressure), 6 runs (96 to 101 atoms): 5,553 to 8,705 s each on 4 vCPUs (AMD EPYC).", "r²SCAN+rVV10 relaxation in VASP, 6 runs (96 to 101 atoms): 369 to 805 s each on 16 vCPUs (AMD EPYC).", "r²SCAN response to a field in VASP, 4 runs (96 to 101 atoms): 717 to 1,327 s each on 16 vCPUs (AMD EPYC, Intel Xeon).", "r²SCAN+rVV10 force constants in VASP, 4 runs (96 to 101 atoms): 701 to 838 s each on 16 vCPUs (AMD EPYC).", "r²SCAN+rVV10 elastic constants in VASP, 6 runs (96 to 101 atoms): 942 to 1,488 s each on 16 vCPUs (AMD EPYC).", "HSE06 levels in VASP, 4 runs (96 to 101 atoms): 104 to 256 s each on 16 vCPUs (AMD EPYC, Intel Xeon).", "r²SCAN optical spectrum in VASP, 4 runs (96 to 101 atoms): 516 to 797 s each on 16 vCPUs (AMD EPYC, Intel Xeon)."]}